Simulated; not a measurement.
{"material": "amorphous SiO₂/largely crystalline HfO₂ with an oxide layer of Ti, at 3.6×10¹⁴ cations/cm²", "family": "thinner and thicker dipole layers between amorphous silica and largely crystalline hafnia", "design": {"dopant": "Ti", "codopant": null, "share": 50, "cations": 4}, "added_cations_1e14_per_cm2": {"Ti": 3.63}, "method": "Learned potentials made this structure. NEP89 quenched the two films, and PET-MAD relaxed them, and then, with every mass set to 25 u, melted the middle of the stack at 5000 K, held it at 3200 K for 4.5 ps, cooled it to 1400 K in 9 ps and then to 100 K, and relaxed it. r²SCAN at 500 eV (PAW, Γ point, dipole correction) then relaxed it for up to 12 steps, towards 0.12 eV/Å. Atoms tagged 0 stayed where the potentials put them, and those tagged 2 moved as one body. The undoped stacks' and crystalline oxides' values were calculated beforehand in the DFT code, with the same PAW files. A threshold shift is the vacuum step of a blank, which is the same stack with a layer of HfO₂, less this stack's. The blank's layer has as many cations as this one. What HSE06 adds to the blank is taken from a blank with eight. No cell was tested for whether bonds still join the silica to the hafnia.", "check_against_measurements": "At this dose the method failed its check. With La, Al and Y, mean shifts from the blank were 0.165 V off, where predicting no shift gives 0.166, though the three came out in the measured order. From the stack with no layer, which wasn't the check's zero, they were 0.05 V off. The measured values were interpolated or scaled from other doses, and the other elements and quantities are unchecked at this one. Measured with Ti alone, in other stacks: about +0.25 V for 1 nm of its oxide (Maeng et al., Applied Physics Letters 96, 082905, 2010).", "limits": "There is no silicon channel, gate metal or fixed charge, and the layer was put at the interface by hand. The potentials have no explicit long-range electrostatics. PET-MAD's energies favour large dipoles more than r²SCAN's do, so it probably exaggerates differences between layers. The slab's free faces can set its gap. The melt's height is fixed by an assumed volume for each oxide, which the added thickness mostly repeats.", "note": "This is one small glass. Its step scatters from glass to glass by 0.6 to 1.2 V, depending on the layer, so only the mean of many is a prediction. A state's shares are as the DFT code divides it among the atoms, and another division would give other shares.", "zero_of_the_shifts": "The blank only adds HfO₂ to HfO₂, which should shift nothing, yet its vacuum step lies 0.21 ± 0.05 V from that of the stack with no layer, for an unknown cause. So the zero of these shifts is unsure by about that much, and those from the blank were mostly more negative than the measured ones. This layer's mean shift is negative from the blank and positive from the stack with no layer, so the calculation doesn't show which way it moves a threshold.", "threshold_shift_of_all_cells_V": {"mean": -0.083, "standard_error": 0.065, "cells": 126, "mean_from_the_stack_with_no_layer": 0.122}, "r2SCAN": {"vacuum_step_hafnia_less_silica_eV": -1.112, "slab_gap_eV": 3.403, "highest_filled_state_shares": {"O": 0.95, "Si": 0.0, "Hf": 0.05, "Ti": 0.0}, "lowest_empty_state_shares": {"O": 0.19, "Si": 0.0, "Hf": 0.04, "Ti": 0.78}, "threshold_shift_V": -0.757, "largest_force_left_eV_per_angstrom": 0.106, "dopants": {"Ti": {"effective_coordination_number": 4.49, "oxygen_bond_angstrom": 1.874, "share_of_its_oxygens_on_Si": 0.22, "share_of_its_oxygens_on_Hf": 0.78}}, "Si_O_Si_bridges": 44, "oxygens_on_one_Si": 8, "O_O_bonds": 0}, "structure_from_the_learned_potentials": {"cell_angstrom": [10.5, 10.5, 28.0], "elements": "O O O O Si O O Si Si Si O O Si O O O O Si Si O O O O O Si Si O Si O O O O O Si Si Si O Si Si Si Si O O O O O O Si O O O O O O O O O O Si Si Si O O Si O O Si O O O Si O O O Hf O O Hf O O O Hf O O Hf O Hf Hf O O O O Hf Hf Hf O O O Hf Hf O O O O O O O Hf Hf Hf Hf O O Hf Hf O O O O Hf O O Hf Hf O Hf O Hf O O O Hf O O O O O O Hf O O O O O O Ti Ti O O O O Ti O O Ti O", "tags": "010010111110011101101110100110101000000001110010011010100001000001101110212112121222212221121112211222222211111112221111121121121212121222221211111111111111", "positions_angstrom": [[6.782, 2.084, 7.562], [0.858, 8.155, 14.384], [2.41, 1.189, 8.36], [6.141, 0.869, 5.323], [2.986, 4.493, 14.308], [6.708, 7.78, 6.591], [5.8, 7.553, 11.918], [0.144, 0.914, 11.523], [10.297, 5.257, 9.871], [6.905, 8.787, 12.097], [3.166, 4.211, 12.677], [4.824, 8.987, 5.444], [7.979, 6.825, 7.009], [4.834, 2.158, 12.011], [4.688, 6.187, 9.883], [1.05, 4.749, 10.827], [10.348, 5.186, 8.244], [2.6, 0.29, 9.73], [8.409, 7.337, 9.932], [9.706, 1.882, 7.965], [1.598, 0.83, 10.841], [7.673, 8.599, 13.509], [9.865, 6.77, 10.33], [5.014, 4.557, 7.76], [5.314, 0.832, 11.162], [10.426, 5.354, 6.629], [1.465, 5.712, 6.177], [10.463, 3.963, 11.854], [2.214, 9.278, 9.33], [2.702, 5.34, 8.455], [9.273, 4.244, 10.722], [10.083, 3.88, 6.072], [0.157, 2.392, 12.132], [9.359, 0.531, 8.799], [7.016, 2.098, 5.95], [4.957, 0.007, 6.051], [5.346, 5.989, 5.501], [6.513, 0.741, 8.419], [1.21, 9.049, 8.083], [5.143, 7.518, 6.111], [9.977, 2.309, 6.418], [7.941, 8.614, 10.826], [10.462, 10.39, 12.74], [2.457, 3.984, 18.255], [9.336, 6.486, 6.134], [7.905, 10.429, 8.438], [4.023, 0.187, 10.457], [2.366, 6.455, 7.328], [0.948, 1.643, 6.084], [6.112, 10.21, 12.025], [6.221, 1.275, 9.908], [7.331, 5.355, 7.198], [0.343, 10.033, 18.071], [8.602, 1.874, 5.61], [3.95, 3.674, 10.107], [1.222, 7.476, 7.873], [6.362, 3.542, 5.549], [3.753, 7.246, 6.974], [2.174, 0.802, 6.764], [5.861, 6.252, 10.97], [5.979, 4.816, 6.479], [10.334, 9.829, 8.358], [5.356, 10.391, 7.648], [4.13, 4.898, 9.076], [1.809, 9.721, 6.735], [5.539, 4.822, 11.853], [4.285, 3.644, 11.681], [3.577, 0.885, 5.943], [9.5, 0.786, 10.381], [4.108, 1.28, 17.169], [0.826, 6.783, 15.205], [8.545, 7.534, 8.329], [7.664, 5.604, 20.851], [6.736, 3.683, 15.476], [2.412, 6.723, 21.148], [0.798, 7.046, 16.848], [9.558, 10.066, 15.772], [9.414, 1.471, 21.149], [8.007, 5.894, 13.182], [7.662, 8.13, 20.659], [0.056, 4.309, 16.64], [4.162, 4.139, 22.248], [4.154, 2.882, 20.664], [5.912, 8.095, 22.61], [2.412, 1.474, 21.149], [5.99, 6.934, 19.039], [5.914, 6.721, 21.142], [4.161, 9.388, 22.246], [2.415, 5.289, 22.677], [7.272, 2.837, 13.217], [1.758, 0.152, 15.252], [0.659, 8.129, 20.661], [7.49, 8.202, 18.423], [2.178, 0.478, 17.191], [3.971, 2.8, 18.59], [5.915, 5.287, 22.671], [0.66, 2.88, 20.666], [2.713, 9.161, 17.873], [6.139, 0.55, 17.281], [5.913, 1.472, 21.147], [9.413, 2.844, 22.619], [2.41, 8.096, 22.617], [5.912, 0.036, 22.674], [2.413, 0.038, 22.675], [4.162, 0.357, 20.855], [7.662, 2.879, 20.663], [6.013, 1.673, 19.027], [9.379, 5.86, 17.299], [7.686, 3.272, 18.571], [0.619, 3.19, 18.492], [4.179, 7.792, 18.425], [4.264, 6.551, 16.962], [8.115, 7.495, 16.684], [0.662, 9.385, 22.246], [7.663, 9.384, 22.244], [9.413, 0.034, 22.676], [5.531, 3.954, 18.131], [2.415, 6.938, 19.106], [5.646, 9.17, 17.819], [6.598, 4.62, 13.691], [6.511, 6.316, 15.06], [7.663, 0.355, 20.857], [0.276, 3.272, 14.979], [5.641, 5.227, 16.572], [9.412, 8.093, 22.614], [0.925, 8.162, 18.536], [2.258, 1.549, 19.029], [7.664, 4.138, 22.244], [7.98, 10.11, 18.044], [9.411, 5.287, 22.673], [9.477, 4.392, 18.866], [0.663, 4.136, 22.25], [0.56, 1.837, 16.932], [5.911, 2.847, 22.615], [9.343, 1.961, 14.78], [0.663, 0.353, 20.856], [0.664, 5.602, 20.857], [2.411, 2.846, 22.621], [9.414, 6.721, 21.144], [4.154, 8.132, 20.661], [9.419, 1.807, 18.999], [4.162, 5.606, 20.856], [7.845, 1.948, 17.036], [9.741, 6.281, 15.147], [10.449, 4.451, 13.381], [0.334, 9.908, 14.482], [7.503, 2.078, 14.876], [7.577, 5.044, 17.437], [2.258, 3.174, 14.878], [7.262, 6.196, 10.201], [9.471, 7.224, 18.907], [8.06, 7.108, 14.545], [4.523, 4.68, 14.797], [6.421, 0.68, 15.321], [9.44, 0.579, 17.333], [2.005, 5.77, 14.706]]}, "structure_after_r2SCAN": {"cell_angstrom": [10.5, 10.5, 28.0], "elements": "O O O O Si O O Si Si Si O O Si O O O O Si Si O O O O O Si Si O Si O O O O O Si Si Si O Si Si Si Si O O O O O O Si O O O O O O O O O O Si Si Si O O Si O O Si O O O Si O O O Hf O O Hf O O O Hf O O Hf O Hf Hf O O O O Hf Hf Hf O O O Hf Hf O O O O O O O Hf Hf Hf Hf O O Hf Hf O O O O Hf O O Hf Hf O Hf O Hf O O O Hf O O O O O O Hf O O O O O O Ti Ti O O O O Ti O O Ti O", "tags": "010010111110011101101110100110101000000001110010011010100001000001101110212112121222212221121112211222222211111112221111121121121212121222221211111111111111", "positions_angstrom": [[6.782, 2.084, 7.562], [1.117, 8.184, 14.286], [2.41, 1.189, 8.36], [6.141, 0.869, 5.323], [3.236, 4.546, 14.296], [6.708, 7.78, 6.591], [5.871, 7.524, 11.927], [0.18, 0.938, 11.503], [10.347, 5.296, 9.868], [6.953, 8.785, 12.09], [3.321, 4.269, 12.662], [4.824, 8.987, 5.444], [7.979, 6.825, 7.009], [4.928, 2.165, 12.017], [4.71, 6.187, 9.879], [1.138, 4.789, 10.767], [10.348, 5.186, 8.244], [2.625, 0.284, 9.722], [8.446, 7.353, 9.928], [9.706, 1.882, 7.965], [1.624, 0.829, 10.819], [7.78, 8.635, 13.47], [9.917, 6.814, 10.31], [5.014, 4.557, 7.76], [5.348, 0.823, 11.165], [10.426, 5.354, 6.629], [1.465, 5.712, 6.177], [10.593, 4.002, 11.831], [2.24, 9.274, 9.312], [2.702, 5.34, 8.455], [9.351, 4.3, 10.759], [10.083, 3.88, 6.072], [0.224, 2.426, 12.08], [9.359, 0.531, 8.799], [7.016, 2.098, 5.95], [4.957, 0.007, 6.051], [5.346, 5.989, 5.501], [6.513, 0.741, 8.419], [1.21, 9.049, 8.083], [5.143, 7.518, 6.111], [9.977, 2.309, 6.418], [7.964, 8.634, 10.8], [10.548, 10.423, 12.734], [2.768, 4.074, 18.214], [9.336, 6.486, 6.134], [7.905, 10.429, 8.438], [4.047, 0.206, 10.453], [2.366, 6.455, 7.328], [0.948, 1.643, 6.084], [6.125, 10.186, 12.018], [6.245, 1.272, 9.908], [7.331, 5.355, 7.198], [0.65, 10.145, 18.006], [8.602, 1.874, 5.61], [4.008, 3.666, 10.103], [1.222, 7.476, 7.873], [6.362, 3.542, 5.549], [3.753, 7.246, 6.974], [2.174, 0.802, 6.764], [5.91, 6.249, 10.94], [5.979, 4.816, 6.479], [10.334, 9.829, 8.358], [5.356, 10.391, 7.648], [4.13, 4.898, 9.076], [1.809, 9.721, 6.735], [5.675, 4.804, 11.806], [4.405, 3.651, 11.664], [3.577, 0.885, 5.943], [9.516, 0.787, 10.382], [4.411, 1.361, 17.109], [1.07, 6.84, 15.152], [8.545, 7.534, 8.329], [7.983, 5.718, 20.784], [7.015, 3.775, 15.392], [2.731, 6.837, 21.081], [1.061, 7.163, 16.778], [9.862, 10.126, 15.713], [9.733, 1.585, 21.082], [8.265, 5.943, 13.127], [7.981, 8.244, 20.592], [0.37, 4.414, 16.622], [4.481, 4.253, 22.181], [4.473, 2.997, 20.598], [6.231, 8.21, 22.544], [2.731, 1.588, 21.082], [6.296, 7.027, 18.969], [6.233, 6.836, 21.076], [4.48, 9.502, 22.179], [2.734, 5.403, 22.611], [7.484, 2.887, 13.136], [2.048, 0.202, 15.172], [0.978, 8.243, 20.595], [7.786, 8.315, 18.372], [2.482, 0.565, 17.103], [4.275, 2.879, 18.529], [6.234, 5.401, 22.605], [0.979, 2.994, 20.6], [3.008, 9.248, 17.763], [6.432, 0.641, 17.221], [6.232, 1.586, 21.081], [9.732, 2.958, 22.553], [2.729, 8.21, 22.55], [6.231, 0.15, 22.608], [2.732, 0.152, 22.609], [4.481, 0.471, 20.789], [7.981, 2.994, 20.597], [6.323, 1.769, 18.965], [9.656, 5.952, 17.27], [7.984, 3.357, 18.506], [0.926, 3.288, 18.439], [4.483, 7.89, 18.344], [4.566, 6.659, 16.882], [8.365, 7.562, 16.644], [0.981, 9.499, 22.18], [7.982, 9.498, 22.178], [9.732, 0.148, 22.609], [5.821, 4.042, 18.063], [2.722, 7.058, 19.039], [5.951, 9.274, 17.78], [6.835, 4.677, 13.608], [6.758, 6.387, 14.981], [7.982, 0.469, 20.791], [0.56, 3.357, 14.98], [5.931, 5.32, 16.511], [9.731, 8.207, 22.547], [1.232, 8.271, 18.462], [2.564, 1.635, 18.954], [7.983, 4.252, 22.178], [8.287, 10.209, 17.957], [9.731, 5.401, 22.607], [9.776, 4.492, 18.829], [0.982, 4.25, 22.184], [0.862, 1.937, 16.856], [6.23, 2.961, 22.549], [9.603, 2.074, 14.773], [0.982, 0.467, 20.79], [0.984, 5.716, 20.791], [2.73, 2.961, 22.554], [9.734, 6.835, 21.078], [4.473, 8.246, 20.595], [9.732, 1.902, 18.923], [4.481, 5.72, 20.79], [8.128, 2.048, 16.971], [9.992, 6.331, 15.108], [10.716, 4.493, 13.355], [0.616, 9.944, 14.426], [7.767, 2.164, 14.803], [7.878, 5.092, 17.352], [2.544, 3.217, 14.886], [7.311, 6.2, 10.179], [9.774, 7.331, 18.852], [8.3, 7.165, 14.481], [4.781, 4.747, 14.74], [6.701, 0.762, 15.264], [9.741, 0.689, 17.254], [2.247, 5.809, 14.695]]}, "run_times": ["melt and quench of 2 cells with the learned potential PET-MAD, 64 runs (156 atoms): 2,020 to 5,730 s each on 4 vCPUs (AMD EPYC, Intel Xeon).", "r²SCAN relaxation, 128 runs (156 atoms): 102 to 724 s each on 16 vCPUs (AMD EPYC, Intel Xeon).", "HSE06 single point, 4 runs (156 atoms): 364 to 575 s each on 16 vCPUs (AMD EPYC)."]}